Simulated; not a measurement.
{"formula": "TiO2", "space_group": "P4_2/mnm", "property": "relaxed structure and ground state", "method": {"name": "BLYP", "program": "dft", "in_general": "The crystal is relaxed with density functional theory in a plane-wave PAW code, using BLYP, a GGA functional, with spin. DFT starts from a learned potential's guess (PET-MAD or PET-OMat) where that lies near the starting structure, and from the starting structure too where the guess goes far. A few collinear magnetic orders are tried wherever a moment survives, and the relaxation keeps the starting symmetry unless such an order lowers it. All this is at 0 K, for perfectly ordered crystals, without zero-point energy, spin–orbit coupling, a Hubbard U or long-range dispersion forces."}, "values": {"volume_Å3_per_atom": 10.92, "density_g_per_cm3": 4.05, "formation_energy_eV_per_atom": -3.151, "band_gap_eV": 1.81, "least_direct_gap_eV": 1.81, "magnetic_order": "none"}, "structure": {"cell": {"a": 4.685, "c": 2.985}, "sites": [["Ti", "2a", 0, 0, 0], ["O", "4f", 0.3056, 0.3056, 0]], "relaxed_in": "BLYP", "starting_structure": "a measured one from the Crystallography Open Database", "before_relaxation": {"space_group": "P4_2/mnm", "cell": {"a": 4.592, "c": 2.957}, "sites": [["Ti", "2a", 0, 0, 0], ["O", "4f", 0.305, 0.305, 0]]}}, "measured": ["Measured at 300 K: a = 4.592 Å and c = 2.957 Å (Swope et al., American Mineralogist 80, 448, 1995; COD 9001681). The relaxed volume is 5.1% larger. In the measured cell, the relaxed fractional coordinates put every atom within 0.01 Å of its measured place."], "notes_on_the_results": {"notes": ["Relaxed TiO₂: space group P4_2/mnm, 6 atoms in the primitive cell, 10.92 Å³ per atom, 4.05 g/cm³", "Neighbours: Ti has 6 O (4 at 1.97 and 2 at 2.02 Å) [TiO₆ octahedron, angles 82 to 98°]. O has 3 Ti (2 at 1.97 and 1 at 2.02 Å). The shortest Ti–Ti distance is 2.99 Å.", "Formation energy: −3.151 eV per atom, from hcp Ti (space group P6_3/mmc) and O₂ molecules.", "Magnetism: no moments survive from a start with parallel spins.", "Band gap (BLYP): 1.81 eV, direct, at Γ."]}, "run_times": {"this_calculation": ["BLYP single point, 2 runs (6 atoms): 2 s (576 k-points) and 3 s (144 k-points, spin-polarised) on 4 vCPUs (Intel Xeon).", "BLYP relaxation (6 atoms, 144 k-points, 9 steps): 10 s on 4 vCPUs (Intel Xeon).", "BLYP single point with band energies, 2 runs (6 atoms, 128 k-points): 1 s (bands at 31 k-points) and 2 s (bands at 108 k-points) on 4 vCPUs (AMD EPYC).", "Together these used 72 vCPU-seconds."]}}